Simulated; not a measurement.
{"formula": "Li3Ce3HfS8", "space_group": "R-3m", "property": "Bader charges", "method": {"name": "r²SCAN, with Bader's analysis of the density", "program": "our DFT code", "known_error": "In our tests on over 100 crystals, our DFT code's and VASP's mean charges of an element differed by 0.01 e in the median, and by about 0.3 e at most, in perchlorates, where our DFT code's match a calculation with all the electrons."}, "notes": ["A Bader charge is not an oxidation state: in a salt it's usually smaller, and in an alloy it also counts how the atoms share the space.", "Our own script averages the atoms' charges, and gives any maximum of the density on a bond between two like atoms of a non-metal or metalloid to those atoms.", "The values leave out spin–orbit coupling.", "The remaining notes are on the crystal's structure and ground state.", "r²SCAN leaves the 4f electron of trivalent Ce at the Fermi level, which can make an insulator a metal. A partly filled 4f shell has several states in r²SCAN, and a calculation can end in one that is up to 0.1 eV per atom above the lowest.", "Beside the open 4f shell of trivalent Ce, Eu or Yb, the gap in r²SCAN usually opens at the 4f levels, and was 4 to 8 times too narrow in our tests on five oxides.", "r²SCAN can choose the wrong magnetic order, or give one to a crystal that really has none."], "caution": "The crystal's structure or ground state is in some doubt; see the notes after the results.", "values": {"mean_charges_e": {"Li": 0.91, "Ce": 1.87, "Hf": 2.28, "S": -1.33}, "mean_basin_volumes_Å3": {"Li": 4.0, "Ce": 20.3, "Hf": 12.3, "S": 32.3}}, "structure": {"cell": {"a": 8.089, "c": 18.316}, "sites": [["Li", "9d", 0.5, 0, 0.5], ["Ce", "9e", 0.5, 0, 0], ["Hf", "3a", 0, 0, 0], ["S", "6c", 0, 0, 0.2478], ["S", "18h", 0.1506, 0.8494, 0.0804]], "relaxed_in": "r²SCAN", "starting_structure": "a calculated one from the Alexandria database"}, "ground_state": {"method": "r²SCAN", "program": "our DFT code", "energy_above_hull_meV_per_atom": 47, "magnetic_order": "antiferromagnetic", "kind_of_order_is_decided_in_this_method": false}, "notes_on_the_results": {"notes": ["The remaining notes are on the crystal's structure and ground state.", "The magnetic order is undecided, since the lowest states are too close to rank with confidence.", "The magnetic order is in doubt, since the runs that ranked the orders may have filled the orbitals differently."]}, "run_times": {"this_property": ["Our DFT code, r²SCAN single point with Bader charges (30 atoms, 64 k-points, spin-polarised): 6.9 min on 16 vCPUs (Intel Xeon)."]}}